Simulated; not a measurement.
{"formula": "BaPd2GaSn", "space_group": "P4/nmm", "property": "optical response and colour of a metal", "method": {"name": "r²SCAN", "program": "dft", "known_error": "In our tests on 21 metals, its reflectance near 633 nm missed the measured one by 4 percentage points in the median, but by 19 to 28 in copper, TiN and AuAl₂, and in an earlier test by 38 in VN."}, "notes": ["The spectrum is that of independent particles, without local fields or spin–orbit coupling. The free electrons' damping isn't calculated, but taken as 0.1 eV. The transitions between bands are smeared by 0.1 eV, and their lifetimes, which would smooth peaks and dips, are left out.", "A reflectance is a flat surface's at normal incidence, and the colour is that of its mirror reflection in daylight. They and ε are means over polarisations. The film is free-standing and has that mean ε, and the sunlight is AM1.5G. The sphere is far smaller than the wavelength, and a value for a range is a mean over photon energy. The dip is the lowest clear local minimum from 390 to 750 nm, and its place is only rough.", "The lowest plasmon is taken as the first energy at which ε₁ rises through zero with an ε₂ under 2, or under 5 if that zero is sharp. The strongest peak of energy loss can lie far higher. Over 8 eV ε₁ often grazes zero, so the plasmon can be many eV wide, and another zero could have counted. Its energy hasn't been tested against measurement."], "values": {"unscreened_plasma_energy_of_free_electrons_eV": 4.54, "least_unscreened_plasma_energy_over_polarisations_eV": 2.7, "polarisation_of_plasmon_and_onset": "across c", "lowest_plasmon_eV": 11.34, "interband_onset_eV": null, "reflectance_percent": {"450 nm": 45, "550 nm": 70, "633 nm": 68, "650 nm": 67}, "permittivity_at_633_nm": {"ε1": -12, "ε2": 14}, "dip_in_reflectance": {"wavelength_nm": 670, "reflectance_percent": 67}, "interband_ε2": {"0.5 eV": 68, "0.75 eV": 45, "1 eV": 40, "1.25 eV": 30, "1.5 eV": 24, "2 eV": 13, "3 eV": 5.1, "5 eV": 7.1}, "plasmonic_quality_−ε1/ε2_at_633_nm": 0.81, "colour_CIELAB": {"L*": 86, "a*": -5, "b*": 19, "C*": 20}, "sunlight_absorbed_by_an_opaque_piece_percent": 33, "daylight_through_a_10_nm_film_percent": 41, "width_of_hyperbolic_range_eV": 0.0, "absorption_of_a_small_sphere_in_water_um2_per_um3": {"400 to 700 nm": 34, "700 to 1350 nm": 4.3}, "mean_interband_ε2_from_800_to_2500_nm": 39}, "structure": {"origin_choice": 2, "cell": {"a": 4.641, "c": 10.549}, "sites": [["Ba", "2c", 0.25, 0.25, 0.235], ["Pd", "2a", 0.75, 0.25, 0], ["Pd", "2c", 0.25, 0.25, 0.6421], ["Ga", "2c", 0.25, 0.25, 0.8905], ["Sn", "2b", 0.75, 0.25, 0.5]], "relaxed_in": "r²SCAN", "starting_structure": "a calculated one from the Open Quantum Materials Database"}, "ground_state": {"method": "r²SCAN", "program": "dft", "energy_above_hull_meV_per_atom": 46, "magnetic_order": "none"}, "notes_on_the_results": {"notes": ["The free electrons' plasma energy is 4.54 eV (5.2 across c and 2.7 along c). The plasmon is given for light polarised across c, where the crystal conducts best. That polarisation's ε₁ first rises through zero at 3.77 eV, but with an ε₂ of 5.1 that is too damped to count as a plasmon. The lowest zero that is sharp, or has little loss, is the plasmon at 11.34 eV.", "Up to 8 eV, the mean ε₂ of the transitions between bands has a local peak of 7.1 at 5.0 eV. For light polarised across c, the ε₂ of the transitions between bands is already over 1 at 0.3 eV, the lowest energy that is looked at, so no onset is given. A clear window, in which it stays under 1 just above the plasmon, is looked for only where the plasmon lies under 5 eV.", "Between 0.5 and 5 eV, a small sphere of it in water absorbs with its most prominent peak at 2.72 eV, where its cross-section for each volume is 57 μm² per μm³ and ε is −3.5 + 4.6i for the polarisation that absorbs most. The sphere's plasmon needs ε₁ near −3.5 and a small ε₂.", "From 5.76 eV to 6.70 eV, ε₁ is negative for one polarisation and positive for another, and that is the widest of several such stretches. But to count as hyperbolic it has to be larger in size than ε₂ in both, and no such range is 0.05 eV wide. Within that stretch it comes nearest at 6.40 eV, where ε is 0.43 + 4.3i across c and −0.96 + 3.3i along c."]}, "run_times": {"this_property": ["r²SCAN single point with independent-particle optics (10 atoms, 256 k-points, 128-point k-mesh for the optics, 170 bands, k·p interpolation between the k-points): 1.9 min on 4 vCPUs (AMD EPYC)."]}}